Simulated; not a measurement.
{"formula": "BaCaPt2Zn2", "space_group": "P-3m1", "property": "optical response and colour of a metal", "method": {"name": "r²SCAN", "program": "dft", "known_error": "In our tests on 21 metals, its reflectance near 633 nm missed the measured one by 4 percentage points in the median, but by 19 to 28 in copper, TiN and AuAl₂, and in an earlier test by 38 in VN."}, "notes": ["The spectrum is that of independent particles, without local fields or spin–orbit coupling. The free electrons' damping isn't calculated, but taken as 0.1 eV. The transitions between bands are smeared by 0.1 eV, and their lifetimes, which would smooth peaks and dips, are left out.", "A reflectance is a flat surface's at normal incidence, and the colour is that of its mirror reflection in daylight. They and ε are means over polarisations. The film is free-standing and has that mean ε, and the sunlight is AM1.5G. The sphere is far smaller than the wavelength, and a value for a range is a mean over photon energy.", "The lowest plasmon is taken as the first energy at which ε₁ rises through zero with an ε₂ under 2, or under 5 if that zero is sharp. The strongest peak of energy loss can lie far higher."], "values": {"unscreened_plasma_energy_of_free_electrons_eV": 4.24, "least_unscreened_plasma_energy_over_polarisations_eV": 2.12, "polarisation_of_plasmon_and_onset": "across c", "lowest_plasmon_eV": 6.75, "interband_onset_eV": null, "reflectance_percent": {"450 nm": 48, "550 nm": 54, "633 nm": 53, "650 nm": 53}, "permittivity_at_633_nm": {"ε1": -3.7, "ε2": 18}, "interband_ε2": {"0.5 eV": 37, "0.75 eV": 34, "1 eV": 22, "1.25 eV": 13, "1.5 eV": 16, "2 eV": 18, "3 eV": 10, "5 eV": 4.5}, "plasmonic_quality_−ε1/ε2_at_633_nm": 0.2, "colour_CIELAB": {"L*": 78, "a*": -1, "b*": 5, "C*": 5}, "sunlight_absorbed_by_an_opaque_piece_percent": 45, "daylight_through_a_10_nm_film_percent": 33, "width_of_hyperbolic_range_eV": 0.0, "absorption_of_a_small_sphere_in_water_um2_per_um3": {"400 to 700 nm": 20, "700 to 1350 nm": 7.4}, "mean_interband_ε2_from_800_to_2500_nm": 23}, "structure": {"cell": {"a": 4.409, "c": 8.237}, "sites": [["Ba", "1a", 0, 0, 0], ["Ca", "1b", 0, 0, 0.5], ["Pt", "2d", "1/3", "2/3", 0.2837], ["Zn", "2d", "1/3", "2/3", 0.7074]], "relaxed_in": "r²SCAN", "starting_structure": "a calculated one from the Alexandria database"}, "ground_state": {"method": "r²SCAN", "program": "dft", "energy_above_hull_meV_per_atom": 22, "magnetic_order": "none"}, "notes_on_the_results": {"notes": ["The free electrons' plasma energy is 4.24 eV (5.0 across c and 2.1 along c). The plasmon is given for light polarised across c, where the crystal conducts best. That polarisation's ε₁ first rises through zero at 1.40 eV, but with an ε₂ of 16 that is too damped to count as a plasmon. The lowest zero that is sharp, or has little loss, is the plasmon at 6.75 eV. By axis, the lowest plasmons are: 6.75 eV (a zero at 1.40 eV is too damped) across c and 5.25 eV (a zero at 0.27 eV is too damped) along c.", "Up to 8 eV, the mean ε₂ of the transitions between bands has a local peak of 20 at 1.8 eV. For light polarised across c, the ε₂ of the transitions between bands is already over 1 at 0.3 eV, the lowest energy that is looked at, so no onset is given. A clear window, in which it stays under 1 just above the plasmon, is looked for only where the plasmon lies under 5 eV.", "At 633 nm, by axis, ε is −7.0 + 23i across c and 3.0 + 9.3i along c. Depending on the polarisation, it reflects 62% across c and 36% along c, a contrast of 26 points.", "The absorption of a small sphere of it in water has no strong, clear peak between 0.5 and 5 eV, but rises to 101 μm² per μm³ by 5 eV. The sphere's plasmon needs ε₁ near −3.5 and a small ε₂.", "From 1.70 eV to 3.51 eV, ε₁ is negative for one polarisation and positive for another, and that is the widest of several such stretches. But to count as hyperbolic it has to be larger in size than ε₂ in both, and no such range is 0.05 eV wide. Within that stretch it comes nearest at 2.36 eV, where ε is −8.0 + 11i across c and 5.3 + 7.3i along c."]}, "run_times": {"this_property": ["r²SCAN single point with independent-particle optics (6 atoms, 576 k-points, 102 bands, k·p interpolation between the k-points): 82 s on 4 vCPUs (AMD EPYC)."]}}